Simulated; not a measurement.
{"film": "amorphous In–Zn oxide (In:Zn = 1:1)", "defect": "one added H", "series": "Added H atoms in amorphous In–Zn oxide (In:Zn = 1:1), from site to site", "method": "Plane-wave PAW DFT in our DFT code, at the one k-point (¼, ¼, ¼) and at the film's own fixed lattice. r²SCAN found the structures, with the middle of a smooth cutoff at 330 eV in the searches and then at 540 eV. HSE06, DD-PBE0 and HISS are single points at those structures, at 510 eV. DD-PBE0 has 1/ε∞ = 0.248 of exact exchange, by the film's calculated ε∞, and HISS is a double range-separated hybrid. An even number of electrons was relaxed without spin, and then tested for a lower magnetic state in r²SCAN, but in the hybrids only at saddles with a narrow gap. \"HSE06, relaxed\" is no single point, but has each structure converged again in HSE06. At each charge DFT relaxed starting structures about the site, and for a full shell that stayed there a learned potential proposed more. The lowest form at the site was taken, which needn't be the lowest in the cell. Where hops were searched, it then settled, step by step, into any lower minimum that it reaches with its electrons kept, either over less than 0.2 eV or, if that minimum is no hop away, by a way no higher than its lowest hop. Values are for the settled form unless they say otherwise. H was searched throughout one sphere, of radius 3.5 Å about an O, so its forms lie at different places. At +1 it's a hydroxyl. At −1 it was searched as H⁻ on metal, and separately as a hydroxyl beside two electrons that metals trap within 4.2 Å of the H, and a level takes the lower of those in each method unless it says otherwise. That second search mostly began by drawing two metals together as the O between them made way. It had no learned potential, hops or settling, so how fast its form arises is unknown, and charge 0 wasn't started from it. A hop moves an O or H by over 1.5 Å to another site, or changes what an H is bonded to. It keeps any trapped electrons at every minimum and saddle on its way, and in r²SCAN has a barrier back of at least 0.15 eV. Its barrier is r²SCAN's highest saddle over the start, with no zero-point energy or correction for images. Where it has several, those within 0.1 eV of that one were tested too, and some lower ones, as where its prefactor is large. Its rate adds the waiting time over any of them that lengthens the wait by a quarter or more in some method. An untested one may still be the slowest. A rate is along that one way, and counts no time in any minimum but the start. A hop's end may fall further. A single hop may be undone, so these aren't the activation energies of diffusion. Climbing-image nudged elastic bands (NEBs) ran towards the likeliest neighbouring minima. A saddle was sought at each hump, and any that converged was relaxed down both sides, until saddles, or NEBs with no hump, joined the two ends, or a few rounds had run. The lowest hops found are given, with each sort of end in turn. Rates are from harmonic transition-state theory with quantum modes and no thermal expansion, times Skodje and Truhlar's tunnelling factor for a parabolic barrier. A prefactor is one saddle's rate divided by exp(−barrier/kT), so it includes the zero-point energy, which the barrier leaves out. Every method's rate has r²SCAN's prefactor, in which any other mode within 15 cm⁻¹ of zero counts as 15. The modes are the whole cell's, at the lower cutoff. Structures and charges are r²SCAN's. In, Ga and Zn count as bonded to O within 2.65, 2.35 and 2.5 Å, and to H within 2.45, 2.2 and 2.25. A bond to O is broken or made if it passes that by 0.15 Å on both sides. Coordinates are in Å from the O, the vacant site, the H or the middle of two H.", "film's_making": "The film is modelled by 7 cubic, periodic and stoichiometric cells of 162 atoms, with no surface and no hydrogen of their own. A learned potential cooled each from a melt, at 10 K/ps from 1,900 to 700 K, at no pressure. 5 more of this film's cells were dropped for beginning to crystallise. r²SCAN relaxed the cells to zero pressure, though a cube keeps a shear stress of about 1 GPa, and aged them: it put a vacancy (neutral, and +2) or a proton at each O, or a hydride beside each metal atom, relaxed, undid that and relaxed again, and kept any form that was over 0.04 eV lower with no O–O or metal–metal bond. A wider search can still find lower ones. A sputtered or ALD film isn't made so, and its structure may differ.", "known_errors": "At 34 sites r²SCAN's search was repeated with twice the effort and another seed. Of their 50 lowest barriers, 37 stayed within 0.05 eV. The rest moved by a median of 24%, and three several-fold, mostly as the defect began in another form. At the full cutoff and with opposite finite differences, 12 hops' r²SCAN prefactors moved by 0.08 of a decade (root mean square; 20%), but the harmonic approximation itself wasn't tested. Converged again in cells eight times as large, in r²SCAN at the lower cutoff, 61 barriers moved by 0.10 eV (root mean square; 12% of their mean), and most where the defect rearranges the film widely. Nine more had saddles whose filled level lay over r²SCAN's conduction edge or within 0.3 eV of it, and at least four of those ionised. Even with their electrons kept at the defect, the nine fell by 25% on average (17% in HSE06 at those structures), and two by over 75%. At the same structures, 31 r²SCAN barriers differed in VASP by 0.05 eV (root mean square; 6%). Against the RPA at the same structures, 36 barriers of defects with H were on average 12% lower in r²SCAN, and 7 to 8% in HSE06 and DD-PBE0, while HISS's scattered by 12%. For 24 of bare vacancies, the root mean square difference was 5% in HSE06 and DD-PBE0, 10% in r²SCAN and 14% in HISS. ", "lab_check": "We found no measurement of single hops in a film, or of H⁻'s, so only H⁺'s long-range diffusion was tested. For H⁺ in crystalline In₂O₃, HSE06's diffusivity at 450 °C was 6 times the measured one, within our bar of 30 times, but its activation energy was 44% (0.21 eV) too high, which misses our bar of 25%. In amorphous InGaZnO₄, HSE06's diffusivity (a geometric mean of eight cells) was off from four measured ones by a factor of 12 (from the logarithms' root mean square), within the bar of 30, being about 12 times too low at 100 °C and 19 times too high at 400. Its activation energy was 54% (0.44 eV) over the slope through those four, which misses the bar of 25%, and the other methods' were 46 to 68% over. The search was widened after the first comparison, in which HSE06 had a factor of 14 and 61%. The four are from one study, by way of a later paper's figure, of films rich in H whose ratio we took to be 1:1:1, and don't lie on one line: deuterium's slope up to 200 °C is 0.89 eV, and H's from 300 °C is 1.29. In crystalline ZnO, where we set no bar as measured slopes disagree, HSE06's diffusivity at 300 °C was about 85 times two measured ones, which traps may lower. Models of films' anneals and transistors' drift that were built on like calculations have missed their tests against measurements.", "cell": {"atoms": "In36 Zn36 O90", "side_Å": 12.78, "film's_density_g/cm³": 6.32}, "site": "cell 6, site 132, an O that was chosen at random, apart from its cell's others", "charges": [{"charge": "+1", "start": {"hydrogen_is": "a hydroxyl", "hydrogen": [{"nearest_O_Å": 0.972, "next_O_Å": 1.94, "between_those_O_Å": 2.9, "nearest_O's_metals": "Zn at 2.06 Å (5 O), Zn at 2.14 Å (6 O), In at 2.18 Å (6 O)", "Bader_charge_e": 0.58}]}, "search": "19 relaxations at neighbouring places, 32 NEBs and 39 saddles", "hops": [{"hop": "the proton moves to another O", "saddles_on_the_way": 1, "H_moves_Å": [1.95], "film's_change": {"furthest_move": "Zn by 1.13 Å", "move_over_0.5_Å": "2 Zn", "bonds_broken": "3 Zn–O", "bonds_made": "1 In–O and 2 Zn–O"}, "saddle": {"its_unstable_mode_moves_most": "Zn", "hydrogen": [{"nearest_O_Å": 1.036, "next_O_Å": 1.51, "between_those_O_Å": 2.54, "nearest_O's_metals": "Zn at 2.02 Å (4 O), In at 2.19 Å (5 O), Zn at 2.41 Å (4 O)", "Bader_charge_e": 0.61}], "moving_O's_metals": "In at 2.14 Å (6 O), In at 2.23 Å (6 O), In at 2.29 Å (6 O)", "atoms_within_3.5_Å_of_the_moving_O_xyz": "O 0.00 0.00 0.00; In -0.59 1.99 0.50; In 2.12 0.60 -0.30; In -1.18 -1.96 -0.02; Zn -0.01 -0.58 2.54; Zn -0.13 1.02 -2.46; O -0.44 1.26 2.60; O 0.83 -2.79 -0.26; O 1.62 2.29 1.01; O -1.07 -2.11 2.07; O 1.71 1.60 -2.12; O -0.83 2.65 -1.59; O -0.03 -0.79 -3.24; In 1.14 -2.24 -2.24; O 2.76 -0.91 -1.81; O -2.20 -2.02 -1.79; O -2.67 2.23 0.34", "imaginary_wavenumber_cm⁻¹": 88}, "end": {"hydrogen_is": "a hydroxyl", "hydrogen": [{"nearest_O_Å": 0.968, "next_O_Å": 2.16, "between_those_O_Å": 2.76, "nearest_O's_metals": "Zn at 2.02 Å (4 O), In at 2.26 Å (6 O), In at 2.28 Å (5 O)", "Bader_charge_e": 0.56}]}, "end_over_the_start_eV": {"r²SCAN": 0.54, "HSE06": 0.54, "DD-PBE0": 0.55, "HISS": 0.51, "HSE06, relaxed": 0.54}, "barrier_eV": {"r²SCAN": 0.79, "HSE06": 0.8, "DD-PBE0": 0.81, "HISS": 0.83, "HSE06, relaxed": 0.8}, "barrier's_range_across_methods": {"eV": 0.04, "percent_of_their_mean": 5}, "zero-point_change_eV": -0.02, "rates": {"100 °C": {"prefactor_THz": 9.2, "log10_of_the_rate_per_second": {"r²SCAN": 2.3, "HSE06": 2.1, "DD-PBE0": 2.1, "HISS": 1.8, "HSE06, relaxed": 2.2}, "range_in_decades": 0.5, "H's_rate_over_D's": 1.3}, "250 °C": {"prefactor_THz": 7.2, "log10_of_the_rate_per_second": {"r²SCAN": 5.3, "HSE06": 5.1, "DD-PBE0": 5.1, "HISS": 4.9, "HSE06, relaxed": 5.2}, "range_in_decades": 0.4, "H's_rate_over_D's": 1.3}, "400 °C": {"prefactor_THz": 6.1, "log10_of_the_rate_per_second": {"r²SCAN": 6.9, "HSE06": 6.8, "DD-PBE0": 6.7, "HISS": 6.6, "HSE06, relaxed": 6.8}, "range_in_decades": 0.3, "H's_rate_over_D's": 1.2}}}, {"hop": "the proton moves to another O", "saddles_on_the_way": 2, "at_the_highest": "H turns on its O", "H_moves_Å": [3.63], "film's_change": {"furthest_move": "Zn by 1.70 Å", "move_over_0.5_Å": "2 Zn and 1 In", "bonds_broken": "5 Zn–O", "bonds_made": "1 In–O and 3 Zn–O"}, "saddle": {"its_unstable_mode_moves_most": "H", "hydrogen": [{"nearest_O_Å": 0.967, "next_O_Å": 2.06, "between_those_O_Å": 2.84, "nearest_O's_metals": "Zn at 2.08 Å (4 O), Zn at 2.14 Å (6 O), In at 2.26 Å (6 O)", "Bader_charge_e": 0.51}], "atoms_within_3.5_Å_of_the_moving_H_xyz": "H 0.00 0.00 0.00; O 0.13 0.51 -0.81; Zn -0.22 -0.36 1.89; O -0.44 -1.95 0.48; Zn -0.28 -1.39 -1.54; O 1.70 -0.22 1.53; Zn 2.23 0.70 -0.45; In -0.33 2.50 0.17; O -0.89 1.60 2.08; O -2.20 -0.97 -1.74; Zn -2.43 -1.73 0.06; O 1.80 2.61 0.25; O 2.84 -1.21 -0.89; O -2.45 2.11 -0.27; In 2.31 -2.16 0.94; O -3.05 -0.54 1.46", "imaginary_wavenumber_cm⁻¹": 146}, "end": {"hydrogen_is": "a hydroxyl", "hydrogen": [{"nearest_O_Å": 0.966, "next_O_Å": 2.48, "between_those_O_Å": 3.37, "nearest_O's_metals": "Zn at 2.00 Å (4 O), Zn at 2.11 Å (5 O), In at 2.19 Å (5 O)", "Bader_charge_e": 0.53}]}, "end_over_the_start_eV": {"r²SCAN": 0.43, "HSE06": 0.49, "DD-PBE0": 0.49, "HISS": 0.47, "HSE06, relaxed": 0.47}, "barrier_eV": {"r²SCAN": 0.92, "HSE06": 1.0, "DD-PBE0": 1.0, "HISS": 1.07, "HSE06, relaxed": 0.99}, "barrier's_range_across_methods": {"eV": 0.15, "percent_of_their_mean": 15}, "zero-point_change_eV": -0.02, "rates": {"100 °C": {"prefactor_THz": 19.0, "log10_of_the_rate_per_second": {"r²SCAN": 0.9, "HSE06": -0.3, "DD-PBE0": -0.3, "HISS": -1.2, "HSE06, relaxed": 0.0}, "range_in_decades": 2.1, "H's_rate_over_D's": 1.2}, "250 °C": {"prefactor_THz": 19.0, "log10_of_the_rate_per_second": {"r²SCAN": 4.4, "HSE06": 3.6, "DD-PBE0": 3.6, "HISS": 3.0, "HSE06, relaxed": 3.8}, "range_in_decades": 1.5, "H's_rate_over_D's": 1.1}, "400 °C": {"prefactor_THz": 19.0, "log10_of_the_rate_per_second": {"r²SCAN": 6.4, "HSE06": 5.8, "DD-PBE0": 5.8, "HISS": 5.3, "HSE06, relaxed": 5.9}, "range_in_decades": 1.1, "H's_rate_over_D's": 1.1}}}, {"hop": "the proton moves to another O", "saddles_on_the_way": 3, "at_the_highest": "a rearrangement on the way", "H_moves_Å": [2.62], "film's_change": {"furthest_move": "Zn by 2.64 Å", "move_over_0.5_Å": "2 Zn and 1 In", "bonds_broken": "1 In–O and 6 Zn–O", "bonds_made": "2 In–O and 6 Zn–O"}, "saddle": {"its_unstable_mode_moves_most": "Zn", "hydrogen": [{"nearest_O_Å": 0.976, "next_O_Å": 1.89, "between_those_O_Å": 2.79, "nearest_O's_metals": "Zn at 2.00 Å (3 O), Zn at 2.13 Å (6 O), In at 2.27 Å (6 O)", "Bader_charge_e": 0.55}], "atoms_within_3.5_Å_of_the_moving_H_xyz": "H 0.00 0.00 0.00; O 0.08 0.67 -0.70; O -0.49 -1.70 0.65; Zn -0.27 -0.10 1.96; Zn -0.47 -0.87 -1.85; O 1.66 0.02 1.58; Zn 2.17 0.92 -0.38; In -0.41 2.69 0.22; Zn -2.42 -1.51 0.12; O -2.35 -0.68 -1.68; O -0.96 1.85 2.14; O 2.78 -0.98 -0.85; In 2.20 -1.93 0.98; O 1.73 2.83 0.31; O -2.52 2.35 -0.24; O -3.11 -0.30 1.50", "imaginary_wavenumber_cm⁻¹": 53}, "end": {"hydrogen_is": "a hydroxyl", "hydrogen": [{"nearest_O_Å": 0.969, "next_O_Å": 2.75, "between_those_O_Å": 3.36, "nearest_O's_metals": "Zn at 2.06 Å (4 O), In at 2.18 Å (6 O), Zn at 2.23 Å (5 O)", "Bader_charge_e": 0.57}]}, "end_over_the_start_eV": {"r²SCAN": 0.34, "HSE06": 0.37, "DD-PBE0": 0.37, "HISS": 0.37, "HSE06, relaxed": 0.37}, "barrier_eV": {"r²SCAN": 0.98, "HSE06": 1.05, "DD-PBE0": 1.05, "HISS": 1.1, "HSE06, relaxed": 1.04}, "barrier's_range_across_methods": {"eV": 0.12, "percent_of_their_mean": 11}, "zero-point_change_eV": 0.0, "rates": {"100 °C": {"prefactor_THz": 4.7, "log10_of_the_rate_per_second": {"r²SCAN": -0.6, "HSE06": -1.5, "DD-PBE0": -1.5, "HISS": -2.2, "HSE06, relaxed": -1.3}, "range_in_decades": 1.6, "H's_rate_over_D's": 1.0}, "250 °C": {"prefactor_THz": 5.0, "log10_of_the_rate_per_second": {"r²SCAN": 3.2, "HSE06": 2.6, "DD-PBE0": 2.6, "HISS": 2.1, "HSE06, relaxed": 2.7}, "range_in_decades": 1.1, "H's_rate_over_D's": 1.0}, "400 °C": {"prefactor_THz": 5.1, "log10_of_the_rate_per_second": {"r²SCAN": 5.3, "HSE06": 4.8, "DD-PBE0": 4.8, "HISS": 4.5, "HSE06, relaxed": 4.9}, "range_in_decades": 0.9, "H's_rate_over_D's": 1.0}}}]}, {"charge": "−1", "start": {"hydrogen_is": "H on metal", "hydrogen": [{"nearest_O_Å": 2.603, "its_metals": "Zn at 1.70 Å (4 O), Zn at 1.83 Å (4 O)", "Bader_charge_e": -0.45}]}, "search": "40 relaxations at neighbouring places, 13 NEBs and 13 saddles", "ionising": "It can give electrons to the conduction band, as it becomes a hydroxyl. In r²SCAN the lowest such way found has its top 1.23 eV over the start. That is only an upper bound, and has no rate, since the band lies well over its true edge at this k-point.", "hops": [{"hop": "H moves among the metals", "saddles_on_the_way": 1, "H_moves_Å": [2.09], "film's_change": {"furthest_move": "O by 0.76 Å", "move_over_0.5_Å": "1 O and 1 In", "bonds_broken": "2 Zn–O", "bonds_made": "2 In–O"}, "saddle": {"its_unstable_mode_moves_most": "H", "hydrogen": [{"nearest_O_Å": 2.53, "its_metals": "Zn at 1.73 Å (4 O), Zn at 2.16 Å (4 O), Zn at 2.19 Å (3 O)", "Bader_charge_e": -0.43}], "atoms_within_3.5_Å_of_the_moving_H_xyz": "H 0.00 0.00 0.00; Zn 0.89 1.47 0.21; Zn 0.86 -0.55 -1.90; Zn -1.34 1.16 1.28; O -1.29 2.15 -0.35; O 1.19 0.69 2.17; O 1.84 1.25 -1.51; O -0.40 -2.14 1.70; O -0.52 0.73 -2.70; O -0.13 -2.28 -1.78; Zn 0.33 -2.98 0.08; O -3.04 0.18 1.29; In -2.47 1.21 -1.87; In 0.58 -0.95 3.31", "imaginary_wavenumber_cm⁻¹": 308}, "end": {"hydrogen_is": "H on metal", "hydrogen": [{"nearest_O_Å": 2.455, "its_metals": "Zn at 1.67 Å (3 O), Zn at 1.75 Å (3 O)", "Bader_charge_e": -0.39}]}, "end_over_the_start_eV": {"r²SCAN": 0.4, "HSE06": 0.38, "DD-PBE0": 0.38, "HISS": 0.28, "HSE06, relaxed": 0.39}, "barrier_eV": {"r²SCAN": 0.59, "HSE06": 0.61, "DD-PBE0": 0.61, "HISS": 0.63, "HSE06, relaxed": 0.62}, "barrier's_range_across_methods": {"eV": 0.03, "percent_of_their_mean": 5}, "zero-point_change_eV": -0.03, "rates": {"100 °C": {"prefactor_THz": 16.0, "log10_of_the_rate_per_second": {"r²SCAN": 5.2, "HSE06": 4.9, "DD-PBE0": 4.9, "HISS": 4.7, "HSE06, relaxed": 4.8}, "range_in_decades": 0.4, "H's_rate_over_D's": 1.4}, "250 °C": {"prefactor_THz": 14.0, "log10_of_the_rate_per_second": {"r²SCAN": 7.4, "HSE06": 7.2, "DD-PBE0": 7.2, "HISS": 7.1, "HSE06, relaxed": 7.2}, "range_in_decades": 0.3, "H's_rate_over_D's": 1.3}, "400 °C": {"prefactor_THz": 13.0, "log10_of_the_rate_per_second": {"r²SCAN": 8.7, "HSE06": 8.5, "DD-PBE0": 8.5, "HISS": 8.4, "HSE06, relaxed": 8.5}, "range_in_decades": 0.2, "H's_rate_over_D's": 1.3}}}]}], "note_on_the_runs": "A run of rough relaxations has up to four, with the time of all and the steps of the longest.", "run_times": ["rough r²SCAN relaxations of a search, in our DFT code, 16 runs (163 atoms): 130 to 676 s each on 8 vCPUs (AMD EPYC).", "rough r²SCAN bands, with their saddles and descents, in our DFT code, 45 runs (163 atoms): 75 to 2,756 s each on 8 vCPUs (AMD EPYC).", "r²SCAN saddle search and single point, in our DFT code, 5 runs (163 atoms): 177 to 643 s each on 8 vCPUs (AMD EPYC, Intel Xeon).", "single points in HSE06, DD-PBE0, HISS, with the search for lower states, in our DFT code, 8 runs (163 atoms): 35 to 45 s each on one H200.", "HSE06 saddle search and single point, in our DFT code, 4 runs (163 atoms): 26 to 31 s each on one H200.", "r²SCAN relaxation and single point, in our DFT code, 4 runs (163 atoms): 149 to 170 s each on 8 vCPUs (AMD EPYC).", "HSE06 relaxation and single point, in our DFT code, 4 runs (163 atoms): 19 to 22 s each on one H200.", "the whole cell's rough r²SCAN force constants, by finite differences, in our DFT code, 6 runs (163 atoms): 151 to 172 s each on one H200.", "the whole cell's rough r²SCAN force constants, by finite differences, in our DFT code (163 atoms): 181 s on one H100.", "single points in r²SCAN, HSE06, DD-PBE0, HISS, with the search for lower states, in our DFT code, 3 runs (163 atoms): 43 to 47 s each on one H100."]}